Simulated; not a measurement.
{"formula": "Sc4BiSb2", "space_group": "I-42d", "property": "Mössbauer parameters", "of": {"nucleus": "121Sb"}, "method": {"name": "r²SCAN", "program": "dft", "known_error": "In our tests its isomer shifts missed 16 measured ones by 0.5 mm/s on average, and its quadrupole couplings missed 83 measured ones of various elements, three of them Sb's, by 10% in the median."}, "notes": ["The parameters are for atoms at rest. Velocities are for the γ ray of 37.13 keV. The coupling is eQVzz, for the ground level's tabulated quadrupole moment Q of −543 mb (Stone, IAEA, INDC(NDS)-0833, 2021).", "The hyperfine field rests on the calculated magnetic order, leaves out its orbital and dipolar parts, and isn't given as a value. At Sb in Pd₂MnSb it was 15% too large (Phys. Rev. C 13, OSTI 7362589).", "The isomer shift is against InSb, from the density at the nucleus by a straight line that is fitted to the measured shifts of 16 sites. In our tests that line put InSb itself at +0.47 mm/s, and not at zero. How well it ranks similar crystals hasn't been tested.", "Spin–orbit coupling is left out, which can move the gradients at and beside Bi and Sb. In our tests it moved some heavy elements' by next to nothing, and Bi's in Bi₂Se₃ by over half.", "The gradients are those of the magnetic state, whose order, uneven filling of the orbitals or slight distortion can give a site a gradient or an asymmetry that the structure's symmetry forbids.", "The remaining notes are on the crystal's structure and ground state.", "r²SCAN can give a metal moments that are too large, or that the real one lacks, and can choose the wrong order."], "structure": {"cell": {"a": 8.782, "c": 8.779}, "sites": [["Sc", "16e", 0.0799, 0.1694, 0.3014], ["Bi", "4a", 0, 0, 0], ["Sb", "8d", 0.373, 0.25, 0.125]], "relaxed_in": "r²SCAN", "starting_structure": "a calculated one from the Alexandria database"}, "values": {"sites": {"Sb": {"isomer_shift_mm_per_s": 1.6, "quadrupole_coupling_mm_per_s": -1.78, "Vzz_1e21_V_per_m2": 4.05, "asymmetry": 0.53, "Vzz_axis": "at right angles to c", "contact_hyperfine_field_T": null}}}, "ground_state": {"method": "r²SCAN", "program": "dft", "energy_above_hull_meV_per_atom": 32, "magnetic_order": "ferromagnetic"}, "notes_on_the_results": {"notes": ["At Sb the calculation gives a contact hyperfine field of −13.5 T, counted as positive along the crystal's net spin moment.", "By Löwdin's projections, Sb's valence shell holds 1.58 s and 4.09 p electrons, of which the p orbital along the axis of Vzz holds 1.35 electrons, and the two across it 1.37 each on average. These counts move charge from anions to cations, so they compare only between sites with like neighbours, and to about 0.03 electron. In our tests an imbalance of under 0.2 electron followed the gradient poorly. In a few test crystals an s electron was worth about −19 mm/s of shift, and a p electron +1."]}, "run_times": {"this_property": ["r²SCAN single point with electric field gradients, 2 runs (14 atoms, spin-polarised): 50 s (256 k-points) and 81 s (500 k-points) on 16 vCPUs (AMD EPYC).", "r²SCAN single point (14 atoms, 256 k-points, spin-polarised): 53 s on 16 vCPUs (AMD EPYC).", "Together these used 49 vCPU-minutes."]}}